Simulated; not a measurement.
{"subject": "3C-SiC with B on 3.7% of the C sites (1.8×10²¹ cm⁻³)", "series": ["Dopants on 3.7% of the C sites of 3C-SiC (1.8×10²¹ cm⁻³)", "B on C in 3C-SiC"], "host": {"name": "3C-SiC", "space_group": "F-43m", "conventional_vectors_ang": {"a": [4.357, 0.0, 0.0], "b": [0.0, 0.0, 4.357], "c": [0.0, -4.357, 0.0]}, "about": "Its lattice was relaxed beforehand in our DFT code, with r²SCAN.", "conduction_edge_at": "X", "valence_edge_at": "Γ"}, "cell": {"about": "One neutral dopant in a periodic cell with the undoped lattice, so the dopants form an ordered array, all of them substitutional, with no pairs, clusters or compensating defects. It doesn't show whether so much can be dissolved, or how much of it would be active in a real sample. In particular, one neutral dopant can't form a negative DX centre by taking another's electron.", "formula": "Si27C26B", "nearest_dopants_apart_ang": 9.2, "vectors_ang": [[0.0, 6.535, 6.535], [6.535, 0.0, 6.535], [6.535, 6.535, 0.0]]}, "structure": {"method": "r²SCAN in VASP 6.6.1 (our patched build), on a k-mesh of 3×3×3, through Γ, with our own optimiser. PBEsol first relaxed 6 starts with no symmetry in a cell of 64 atoms: the dopant on its site, with its neighbours moved out or in, with a bond broken in either of two ways, and shaken. r²SCAN then relaxed the lowest few there, each with the symmetry that it nearly had, and the best once more with no symmetry and a bond stretched. The lowest, and up to three others that might be lower at this concentration, were then relaxed in this cell. A form with less symmetry is taken only if it's lower by about 0.03 eV. In r²SCAN, a dopant whose valence differs from the replaced atom's began with a moment, and unless one is given lost it, or was lower without it. A hybrid's own relaxation, which wasn't run, might trap a carrier that this leaves free.", "site": "C site, beside 4 Si", "point_group": "-43m", "keeps_the_site's_symmetry": true, "dopant's_move_ang": 0.0, "bonds_ang": ["Si 1.930", "Si 1.930", "Si 1.930", "Si 1.930"], "the_replaced_atom's_bonds_ang": ["Si 1.887", "Si 1.887", "Si 1.887", "Si 1.887"], "atoms_near_the_dopant_ang": ["B 0.000 0.000 0.000", "Si -1.114 1.114 1.114", "Si -1.114 -1.114 -1.114", "Si 1.114 1.114 -1.114", "Si 1.114 -1.114 1.114", "C 2.192 2.192 0.002", "C -2.192 -2.192 0.002", "C 2.192 0.002 2.192", "C -0.002 -2.192 2.192", "C -2.192 0.002 -2.192", "C -0.002 2.192 -2.192", "C 0.002 2.192 2.192", "C -2.192 -0.002 2.192", "C -2.192 2.192 -0.002", "C 0.002 -2.192 -2.192", "C 2.192 -0.002 -2.192", "C 2.192 -2.192 -0.002", "Si 1.089 3.268 1.089", "Si -3.268 -1.089 1.089", "Si 1.089 1.089 3.268", "Si -1.089 -1.089 3.267", "Si -3.268 1.089 -1.089", "Si -1.089 3.268 -1.089", "Si 1.089 -1.089 -3.268", "Si 1.089 -3.268 -1.089", "Si 3.268 -1.089 -1.089", "Si 3.268 1.089 1.089", "Si -1.089 -3.267 1.089", "Si -1.089 1.089 -3.267"]}, "lattice_strain": {"method": "r²SCAN in VASP 6.6.1 (our patched build): the doped cell's stress, less the undoped cell's and corrected for the plane waves' cutoff and the forces left on its atoms, over the host's stiffness. This is the strain that would free the cell, to first order, averaged over the dopant's orientations. It includes the free carriers' own effect. The bands below are at the undoped lattice, and the gap's further change is the undoped host's under this strain, in r²SCAN.", "known_error": "Against measured lattices, for 17 dopants in Si, Ge, diamond, GaAs, GaSb and two oxides, the median error in the strain over the dopants' density was 0.25 Å³, or 9%, with every sign right, which passed our check. In those oxides, Nb's in SrTiO₃ was 1% too large, and Sn's in In₂O₃ 37% too small. It has no layered host.", "mean_linear_strain_percent": 0.289, "linear_strain_over_the_dopants'_density_ang3": 1.61, "gap's_further_change_eV": 0.006}, "bands": {"method": "Each method is a self-consistent run in VASP 6.6.1 (our patched build) on the structure above, with a Gaussian smearing of 0.08 eV and no spin–orbit coupling. Our own script unfolds its orbitals by projecting them on the host's Bloch states. A doped cell's band edge is where most of the weight of the host's edge state has gone, so the dopant's own states may lie in the gap beyond it. Where the dopant splits degenerate states, an edge or valley is the mean of those that fold onto one k-point of the cell. Changes are from the same cell with no dopant, and an edge's own shift is against the mean potential at the cores of the host's atoms beyond the dopant's neighbours. A share on an atom is that of the weight within all the atoms' spheres. Carriers count as free where over half of their orbital (or 35%, if that gives a whole number of them) lies on the host's few states nearest the edge, or nearly all on its nearest dozen, and the edge itself holds some. Two filled orbitals that share one such state evenly count as one. The plane waves reach 430 eV, with the PAW files B_GW, C_GW and Si_GW. Levels are from the doped cell's valence edge, and their ranges are over the k-points that were run. The dopant's own are the states with over a quarter of their weight on it, within the energies that were looked at. For these levels, an edge that isn't well defined is taken as the undoped cell's, aligned by the potential at the cores, or, in a cell with no free carriers or partly filled band, as its lowest empty level, if that is higher.", "known_error": "Which of a dopant's carriers are bound, and its own levels, weren't checked against measurements, and one dopant in a cell can't be a mixture of charge states. Mo on 6.25% of In₂O₃'s In sites has no free electrons here in HSE06, though measured Mo-doped films have 2 to 5×10²⁰ cm⁻³. In our tests on F in ZnO and Al in Si, a cutoff of 620 eV with finer grids moved the meta-GGAs' change of gap, Fermi level and mass by at most 1%. For Al in 54 atoms of Si, a finer k-mesh moved HSE06's by 3%, 1% and under 1%. The array's shape matters. For 147 dopants in two shapes of cell, scaled to one concentration, r²SCAN's change of gap differed by a median of 0.012 eV (28% of it), and for one in ten by over 0.04 eV, or more than its own size.", "HSE06, a screened hybrid": {"k_mesh": "2×2×2, through Γ", "spin": "It was started with a moment, and the array's moments are all parallel. An edge's level is the two spins' mean.", "outcome": "The dopant mixes so strongly with the host's valence band that its holes are neither clearly free nor clearly bound, so they are given no number, Fermi level or mass.", "moment_bohr_magnetons": {"in_the_dopant's_sphere": 0.19, "in_its_neighbours'": 0.12}, "undoped_gap_eV": 2.224, "conduction_edge": {"shift_eV": 0.078, "weight_kept_percent": 99, "on_the_dopant_percent": 1.4, "minority_spin_over_majority_eV": 0.008}, "valence_edge": {"note": "It isn't well defined, since the dopant spreads its weight over levels that lie well apart.", "split_in_the_minority_spin_between": [{"shift_eV": -0.285, "weight_percent": 49}, {"shift_eV": 0.719, "weight_percent": 49}]}, "valence_band_at_the_level_that_one_hole_for_each_dopant_would_reach": {"slope_over_the_undoped_band's": 0.96, "at_each_pair_of_k_points": [0.96, 0.95, 0.95], "with_only_the_seven_nearest_put_down_to_the_array": 0.98, "with_the_array's_own_slowing": 0.79, "weight_kept_percent": 64, "on_the_dopant_percent": 16.0, "mostly_in_its_shell": "p", "on_the_replaced_atom_when_undoped_percent": 2.7}, "impurity_bands_in_the_gap": [{"spin": "majority", "range_at_its_few_k_points_eV": [-0.41, 0.28], "on_the_dopant_percent": 17, "on_its_neighbours_percent": 17}, {"spin": "minority", "range_at_its_few_k_points_eV": [-0.02, 0.72], "on_the_dopant_percent": 22, "on_its_neighbours_percent": 21}], "energies_looked_at_eV": [-0.3, 5.8], "notes": ["Its k-mesh is too coarse to give a wide band's mean level or filling, and may part one such band into several entries."]}, "r²SCAN, a meta-GGA": {"k_mesh": "6×6×6, through Γ", "spin": "It was started with a moment, and the array's moments are all parallel. An edge's level is the two spins' mean.", "outcome": "The dopant mixes so strongly with the host's valence band that its holes are neither clearly free nor clearly bound, so they are given no number, Fermi level or mass.", "moment_bohr_magnetons": {"cell": 0.61, "in_the_dopant's_sphere": 0.11, "in_its_neighbours'": 0.06}, "undoped_gap_eV": 1.72, "conduction_edge": {"shift_eV": 0.085, "weight_kept_percent": 99, "on_the_dopant_percent": 1.4, "minority_spin_over_majority_eV": 0.008}, "valence_edge": {"note": "It isn't well defined, since the dopant spreads its weight over levels that lie well apart.", "split_in_the_minority_spin_between": [{"shift_eV": -0.298, "weight_percent": 44}, {"shift_eV": 0.5, "weight_percent": 55}]}, "valence_band_at_the_level_that_one_hole_for_each_dopant_would_reach": {"slope_over_the_undoped_band's": 0.93, "at_each_pair_of_k_points": [0.94, 0.93, 0.93, 0.92], "with_only_the_seven_nearest_put_down_to_the_array": 0.97, "with_the_array's_own_slowing": 0.73, "weight_kept_percent": 62, "on_the_dopant_percent": 17.0, "mostly_in_its_shell": "p", "on_the_replaced_atom_when_undoped_percent": 2.7}, "impurity_bands_in_the_gap": [{"spin": "majority", "mean_eV": 0.15, "range_eV": [0.0, 0.36], "filled_percent": 86, "on_the_dopant_percent": 18, "on_its_neighbours_percent": 17, "can_hold_electrons": 1}, {"spin": "minority", "mean_eV": 0.21, "range_eV": [-0.2, 0.5], "filled_percent": 61, "on_the_dopant_percent": 20, "on_its_neighbours_percent": 20}], "energies_looked_at_eV": [-0.9, 5.3]}, "TASK, a meta-GGA made for band gaps": {"k_mesh": "6×6×6, through Γ", "spin": "It was started with a moment, and the array's moments are all parallel. An edge's level is the two spins' mean.", "outcome": "The dopant mixes so strongly with the host's valence band that its holes are neither clearly free nor clearly bound, so they are given no number, Fermi level or mass.", "moment_bohr_magnetons": {"cell": 0.85, "in_the_dopant's_sphere": 0.16, "in_its_neighbours'": 0.09}, "undoped_gap_eV": 1.99, "conduction_edge": {"shift_eV": 0.082, "weight_kept_percent": 99, "on_the_dopant_percent": 1.4, "minority_spin_over_majority_eV": 0.007}, "valence_edge": {"note": "It isn't well defined, since the dopant spreads its weight over levels that lie well apart.", "split_in_the_minority_spin_between": [{"shift_eV": -0.299, "weight_percent": 46}, {"shift_eV": 0.574, "weight_percent": 53}]}, "valence_band_at_the_level_that_one_hole_for_each_dopant_would_reach": {"slope_over_the_undoped_band's": 0.94, "at_each_pair_of_k_points": [0.95, 0.93, 0.94], "with_only_the_seven_nearest_put_down_to_the_array": 0.96, "with_the_array's_own_slowing": 0.78, "weight_kept_percent": 64, "on_the_dopant_percent": 16.0, "mostly_in_its_shell": "p", "on_the_replaced_atom_when_undoped_percent": 2.7}, "impurity_bands_in_the_gap": [{"spin": "majority", "mean_eV": 0.12, "range_eV": [-0.04, 0.34], "filled_percent": 95, "on_the_dopant_percent": 17, "on_its_neighbours_percent": 16, "can_hold_electrons": 1}, {"spin": "minority", "mean_eV": 0.26, "range_eV": [-0.17, 0.57], "filled_percent": 55, "on_the_dopant_percent": 20, "on_its_neighbours_percent": 20}], "energies_looked_at_eV": [-0.8, 5.6]}, "LAK, a meta-GGA made for gaps and bonding": {"k_mesh": "6×6×6, through Γ", "spin": "It was started with a moment, and the array's moments are all parallel. An edge's level is the two spins' mean.", "outcome": "The dopant mixes so strongly with the host's valence band that its holes are neither clearly free nor clearly bound, so they are given no number, Fermi level or mass.", "moment_bohr_magnetons": {"cell": 0.77, "in_the_dopant's_sphere": 0.14, "in_its_neighbours'": 0.08}, "undoped_gap_eV": 2.132, "conduction_edge": {"shift_eV": 0.077, "weight_kept_percent": 99, "on_the_dopant_percent": 1.3, "minority_spin_over_majority_eV": 0.0}, "valence_edge": {"note": "It isn't well defined, since the dopant spreads its weight over levels that lie well apart.", "split_in_the_minority_spin_between": [{"shift_eV": -0.293, "weight_percent": 45}, {"shift_eV": 0.537, "weight_percent": 53}]}, "valence_band_at_the_level_that_one_hole_for_each_dopant_would_reach": {"slope_over_the_undoped_band's": 0.92, "at_each_pair_of_k_points": [0.93, 0.92, 0.92], "with_only_the_seven_nearest_put_down_to_the_array": 0.95, "with_the_array's_own_slowing": 0.76, "weight_kept_percent": 62, "on_the_dopant_percent": 17.0, "mostly_in_its_shell": "p", "on_the_replaced_atom_when_undoped_percent": 2.7}, "impurity_bands_in_the_gap": [{"spin": "majority", "mean_eV": 0.14, "range_eV": [-0.02, 0.35], "filled_percent": 92, "on_the_dopant_percent": 17, "on_its_neighbours_percent": 17, "can_hold_electrons": 1}, {"spin": "minority", "mean_eV": 0.24, "range_eV": [-0.16, 0.54], "filled_percent": 57, "on_the_dopant_percent": 20, "on_its_neighbours_percent": 20}], "energies_looked_at_eV": [-0.9, 5.7]}}, "run_times": ["PBEsol relaxation of a doped cell in VASP, 6 runs (64 atoms): 185 to 318 s each on 8 vCPUs (Intel Xeon).", "r²SCAN relaxation of a doped cell in VASP, 2 runs (54 to 64 atoms): 312 to 502 s each on 16 vCPUs (AMD EPYC, Intel Xeon).", "r²SCAN relaxation of a doped cell in VASP (64 atoms): 1,609 s on 32 vCPUs (AMD EPYC).", "r²SCAN relaxation of a doped cell in VASP (54 atoms): 314 s on 8 vCPUs (AMD EPYC).", "r²SCAN bands of the doped cell in VASP (54 atoms): 581 s on 16 vCPUs (AMD EPYC).", "r²SCAN stress of the doped cell in VASP (54 atoms): 1,309 s on 16 vCPUs (AMD EPYC).", "r²SCAN stress of the undoped cell in VASP (54 atoms): 946 s on 16 vCPUs (AMD EPYC).", "r²SCAN bands of the doped cell in VASP (54 atoms): 730 s on 32 vCPUs (AMD EPYC).", "r²SCAN bands of the undoped cell in VASP (54 atoms): 310 s on 32 vCPUs (AMD EPYC).", "r²SCAN bands of the undoped cell with carriers in a uniform background in VASP (54 atoms): 297 s on 32 vCPUs (AMD EPYC).", "TASK bands of the doped cell in VASP (54 atoms): 393 s on 32 vCPUs (Intel Xeon).", "TASK bands of the undoped cell in VASP (54 atoms): 314 s on 32 vCPUs (AMD EPYC).", "TASK bands of the undoped cell with carriers in a uniform background in VASP (54 atoms): 234 s on 32 vCPUs (Intel Xeon).", "LAK bands of the doped cell in VASP (54 atoms): 448 s on 32 vCPUs (Intel Xeon).", "LAK bands of the undoped cell in VASP (54 atoms): 328 s on 32 vCPUs (AMD EPYC).", "LAK bands of the undoped cell with carriers in a uniform background in VASP (54 atoms): 207 s on 32 vCPUs (AMD EPYC).", "HSE06 bands of the doped cell in VASP (54 atoms): 2,658 s on 32 vCPUs (AMD EPYC).", "HSE06 bands of the undoped cell in VASP (54 atoms): 1,647 s on 32 vCPUs (AMD EPYC).", "HSE06 bands of the undoped cell with carriers in a uniform background in VASP (54 atoms): 1,059 s on 32 vCPUs (AMD EPYC)."]}